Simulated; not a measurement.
{"formula": "CuSCN", "space_group": "R3m", "property": "surface energy and band edges", "of": {"face": "(1 1 -2 0)", "termination": "CuSCN, with CuSCN at 1.89 Å beneath it as cut"}, "method": {"name": "r²SCAN on a slab, with HSE06 for the band edges that are marked so", "program": "dft", "known_error": "In our tests on ten faces, ionisation energies were on average 0.4 eV off in HSE06 and 0.8 in r²SCAN, and up to 1.1 and 1.7 too low (MgO), and seven faces' affinities 0.3 and 0.4 eV off on average, and up to 0.9 and 1.2; the surface energy is untested."}, "notes": ["The cut breaks 5.6 Cu–S (2.31 Å) bonds per nm², for the two new faces together.", "The slab is bare and stoichiometric. A learned potential (PET-OMat) chose its cut and starting positions, from which r²SCAN relaxed it, with its middle held. A reconstruction may have been missed.", "The remaining notes are on the crystal's structure and ground state.", "r²SCAN puts Cu's and Ag's filled d levels too high, so such a compound's gap is typically 0.6 to 1.1 eV too narrow, and can close."], "caution": "Some of these results are doubtful; see the notes after them.", "values": {"surface_energy_J_per_m2": 0.12, "ionisation_energy_eV": 4.88, "electron_affinity_eV": 2.5, "ionisation_energy_hse06_eV": 5.53, "electron_affinity_hse06_eV": 2.11, "gap_at_face_eV": 2.39, "tensile_surface_stress_averaged_over_directions_N_per_m": -0.2, "outer_atoms_move_out_from_slab_middle_A": {"Cu": -0.71, "N": -0.33, "C": -0.15, "S": 0.18}}, "measured": ["Measured on CuCSN (3-layer polytype, R3m): ionisation energy 5.72 eV (film, nanostructure, synchrotron photoemission)."], "structure": {"cell": {"a": 3.788, "c": 16.377}, "sites": [["Cu", "3a", 0, 0, 0], ["C", "3a", 0, 0, 0.1862], ["N", "3a", 0, 0, 0.115], ["S", "3a", 0, 0, 0.2876]], "relaxed_in": "r²SCAN", "starting_structure": "a calculated one from the Materials Project", "slab": {"atoms": 40, "thickness_A": 18.9, "surface_cell": {"a": 5.88, "b": 6.56, "gamma": 111.8}}}, "ground_state": {"method": "r²SCAN", "program": "dft", "energy_above_hull_meV_per_atom": 286, "magnetic_order": "none"}, "notes_on_the_results": {"notes": ["The face is weakly bound and r²SCAN lacks long-range dispersion forces, so its surface energy may be too low."]}, "run_times": {"this_property": ["The learned potential PET-OMat, first guess at the structure, which DFT may not use (4 atoms): 10 s on 4 vCPUs (AMD EPYC).", "The learned potential PET-OMat, screening and relaxations of candidate slabs, 3 runs (at most 128 atoms): from 69 s (1 face) to 4.1 min (13 faces) on 16 vCPUs (AMD EPYC), summing to 6.5 min.", "r²SCAN relaxation in a fixed cell, 4 runs (cell with vacuum): from 17 s (28 atoms, 9 k-points, 5 steps) to 32 s (60 atoms, 5 k-points, 6 steps) on 16 vCPUs (AMD EPYC), summing to 1.8 min.", "r²SCAN single point, 7 runs: from 6 s (4 atoms, 208 k-points) to 83 s (4 atoms, 4,725 k-points) on 4 vCPUs (AMD EPYC), summing to 3.1 min.", "r²SCAN single point, 6 runs (cell with vacuum): from 17 s (28 atoms, 36 k-points) to 81 s (28 atoms, 225 k-points) on 16 vCPUs (AMD EPYC), summing to 3.7 min.", "r²SCAN single point with band energies, 2 runs (cell with vacuum): 49 s (40 atoms, 16 k-points, bands at 29 k-points) and 90 s (60 atoms, 12 k-points, bands at 21 k-points) on 16 vCPUs (AMD EPYC).", "r²SCAN single point with band energies, 2 runs (4 atoms, bands at 1 k-point): 4 s (196 k-points) and 5 s (108 k-points) on 4 vCPUs (AMD EPYC).", "HSE06 single point with band energies (4 atoms, 196 k-points, bands at 1 k-point): 16 s on 16 vCPUs (Intel Xeon Platinum 8488C).", "HSE06 single point, 2 runs (cell with vacuum): 3.8 min (28 atoms, 6 k-points) and 8.4 min (40 atoms, 4 k-points) on 16 vCPUs (AMD EPYC).", "Together these used 7.4 vCPU-hours.", "These runs were for 3 cuts of its faces together."]}}